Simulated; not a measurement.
{"property": "capture of carriers at a defect's level", "host": "silicon", "formula": "Si", "space_group": "Fd-3m", "defect": "N on a site of Si next to Sn on a site of Si", "symbol": "N_Si–Sn_Si", "level": "(0/-1)", "series": ["Capture at the levels of N_Si–Sn_Si in silicon", "Capture at the (0/-1) level of N_Si in silicon, alone and with a neighbouring defect", "Capture at the (0/-1) level of Sn_Si in silicon, alone and with a neighbouring defect"], "method": "Every value is calculated by DFT, and not measured, in our plane-wave PAW DFT code. Each is under its method's name: the screened hybrid HSE06; DD-r²SCAN, which is r²SCAN with a share of 1/ε∞ = 0.089 of unscreened exact exchange; the middle-range hybrid HISS; or plain r²SCAN, whose gap is too narrow. The cell has 216 sites, on r²SCAN's lattice, with a shifted 2×2×2 k-mesh and smooth cutoffs centred on 480 eV (HSE06 and HISS) and 510 eV (DD-r²SCAN and r²SCAN). Each charge's start came from a search of many sites, shapes and spins in r²SCAN and HSE06, on an earlier build. HSE06 relaxed those starts. To find two states that a downhill path joins, one charge's structure is then given the other charge and relaxed. Each method relaxed both states at those spins, and followed each along the line through the minima, with closed shells kept unpolarised. Lower electronic states were searched for at both minima's structures, and not at the other points. The points take a looser SCF tolerance than the default, which moved a test's energy by under 0.2 meV. Where the carrier leaves its orbital on the defect, the difference of the two curves is extended as a straight line. Levels have Kumagai and Oba's correction (Phys. Rev. B 89, 195205), and count from that method's own band edges. Cross-sections follow Alkauskas, Yan and Van de Walle (Phys. Rev. B 90, 075202), on each method's anharmonic curves. All take HSE06's electron–phonon coupling with the bands within 26 meV of the edge, uncorrected for the cell's charge, and a point charge's Sommerfeld factor at HSE06's harmonic mean mass. That analysis is by our own code. There is no spin–orbit coupling, dispersion term, vibrational entropy or narrowing of the gap by vibrations.", "lab_check": {"result": "This kind missed most of the marks that were set before it was compared with measurements. Only its levels passed. The figures are HSE06's, mostly for Si, Ge and GaN, and no gate oxide or silicon nitride was checked.", "levels": "Passed in HSE06 and DD-r²SCAN, and missed in the other two. 55 of 57 were found, and missed by 0.13 eV on average (10% of the gap), and by up to 0.67. DD-r²SCAN's missed by 0.13, HISS's by 0.18 and r²SCAN's by 0.28. Differences within a host missed by 0.14 eV, which is 90% of their mean size, though those over 0.2 eV had the right sign in 93% of pairs. The only three in oxides (Ga₂O₃ and ZnO) were all about 0.4 eV too shallow (34 to 71% of their depth). HSE06's gaps of GaN and AlN are 8% too narrow, and the other hybrids' 5 to 16% too wide. Oxides' gaps may be further off.", "relaxation_energies": "Missed. 20 were too large by 0.17 eV on average (53% of the measured mean), as an offset and not a factor, and the other hybrids' were larger still. In GaN about 0.07 eV of that comes from how the measured ones are defined. Changes within a host were good to 28%, and those over 0.1 eV had the right sign in 96% of pairs. Ten phonon energies were 37% too low, largely as they leave out the ions beyond the cell.", "light": "Missed. All 16 energies were too low, by 0.45 eV on average (17%; DD-r²SCAN's missed by 12% and HISS's by 11%) and by up to 1.3 in ZnO, though changes over 0.2 eV within a host all had the right sign. Ten widths in GaN were within 11% on average, but their order was unreliable.", "cross_sections": "Missed badly. 30 of 44 got a value. The 16 that release under three times their relaxation energy were off by a median factor of 10, and by up to 10⁵. The other 14 were off by a median factor of about 6,000, and by up to 10¹⁰ or more, nearly all too low, as were all 7 at attractive centres.", "barriers": "Missed. The cross-sections' own had a value for only 11, which missed by 0.02 eV on average, or as much as their size. Of the 16 classical barriers on the curves, 8 were under 0.1 eV, and the rest were 0.12 to 2.3 eV. So a high barrier or a small cross-section here doesn't show that the real capture is slow."}, "known_error": "A random sample, of 69 levels of 25 defects, was repeated in HSE06 in a cell about twice as large, at one k-point. In gaps over 2 eV the levels moved by 0.3% of the gap on average, the relaxation energies by 1.5% of their mean and the barriers by 5% of theirs. In narrower gaps those were 1.3%, 7% and 27%, the last mostly in a few cases. Cross-sections typically moved under twofold, but at worst by over 10⁵ (in Ge). By the later, fuller set of those repeats, about one in nine distances between the minima, and one in seven Huang–Rhys factors, moved by 10% or more. Searching 26 crossings in all coordinates changed their barriers by about 20% of their mean, and lowered 5 by over 0.1 eV. In a small cell, VASP's HSE06 repeated 172 sums of the two relaxation energies to 0.3% of their mean in the wider gaps, and to 0.5% in the narrower. In one more it ended in another electronic state, and was 55% higher. A barrier that rests on an extended curve is rough. Searching 61 defects again, with three times the random moves, found a lower state at 7 of their 183 stable charges (4%).", "definitions": "Q is the mass-weighted distance along the straight line from the higher charge's minimum (x = 0) to the lower's (x = 1). A charge's relaxation energy is its energy at the other's structure above its own minimum. Its phonon energy is from the cell's curvature along Q about that minimum, and its Huang–Rhys factor counts the phonons in its relaxation. A barrier on the curves is the least classical energy at which the two states meet, with the carrier at its band's edge. Tunnelling or a crossing off the line can make a real activation energy far lower, and a repulsive centre's field adds to it. Marcus's is (released − λ)²/4λ, for the mean relaxation energy λ, where the two are within twofold. A capture is inverted if it releases more than the final charge's relaxation energy. Light's energies are vertical ones, between the level and that band's edge. They're given where they lie in the gap and both charges keep the carrier on the defect, and don't show that it glows. A width is at half height, for a Gaussian. It takes one vibration along the line for all those in the cell, and so is narrower than they would give wherever soft and stiff ones both take part. A cross-section is for direct capture by many phonons alone, into one final structure, and is the coefficient over √(3kT/m), with the density-of-states mass. It leaves out capture through excited or hydrogen-like states, other vibrations, Auger capture and light, so a real one can be far larger. The carrier is taken to be in its band, though many oxides trap holes by themselves. A host's atom between the sites, with an empty site beside it, has sometimes just swung aside by about 1 Å, with its bonds whole. A small v is a vacancy.", "band_gap_eV": {"HSE06": 1.14, "DD-r²SCAN": 1.15, "HISS": 1.42, "r²SCAN": 0.77}, "level_above_valence_band_eV": {"HSE06": 0.97, "DD-r²SCAN": 0.95, "HISS": 1.22, "r²SCAN": 0.72}, "distance_between_the_minima_u½Å": {"HSE06": 2.53, "DD-r²SCAN": 2.46, "HISS": 2.61, "r²SCAN": 2.24}, "longest_move_of_an_atom_Å": {"HSE06": 0.32, "DD-r²SCAN": 0.29, "HISS": 0.26, "r²SCAN": 0.31}, "states": [{"charge": 0, "net_spin_μB": 1, "structure_in_HSE06": "One N lies 0.55 Å from a 4-fold site of Si, with 3 Si at 1.86 Å. One Sn lies on a 4-fold site of Si, with 3 Si at 2.54 Å and 1 N at 2.84 Å. Those two atoms are 2.84 Å apart.", "relaxation_energy_eV": {"HSE06": 0.29, "DD-r²SCAN": 0.26, "HISS": 0.29, "r²SCAN": 0.23}, "phonon_energy_meV": {"HSE06": 19, "DD-r²SCAN": 18, "HISS": 19, "r²SCAN": 18}, "Huang_Rhys_factor": {"HSE06": 15.0, "DD-r²SCAN": 14.0, "HISS": 15.0, "r²SCAN": 13.0}}, {"charge": -1, "net_spin_μB": 0, "structure_in_HSE06": "One N lies 0.88 Å from a 4-fold site of Si, with 3 Si at 1.83 Å. One Sn lies on a 4-fold site of Si, with 3 Si at 2.55 Å and 1 N at 2.99 Å. Those two atoms are 2.99 Å apart.", "relaxation_energy_eV": {"HSE06": 0.18, "DD-r²SCAN": 0.16, "HISS": 0.2, "r²SCAN": 0.12}, "phonon_energy_meV": {"HSE06": 17, "DD-r²SCAN": 16, "HISS": 17, "r²SCAN": 17}, "Huang_Rhys_factor": {"HSE06": 10.0, "DD-r²SCAN": 9.4, "HISS": 12.0, "r²SCAN": 7.1}}], "electron_capture": {"reaction": "N_Si–Sn_Si(0) + e⁻ → N_Si–Sn_Si(-1)", "centre": "neutral", "energy_released_eV": {"HSE06": 0.17, "DD-r²SCAN": 0.19, "HISS": 0.2, "r²SCAN": 0.05}, "barrier_on_the_curves_eV": {"HSE06": 0.0, "DD-r²SCAN": 0.01, "HISS": 0.0, "r²SCAN": 0.02}, "Marcus's_barrier_eV": {"HSE06": 0.0, "DD-r²SCAN": 0.0, "HISS": 0.0, "r²SCAN": 0.02}, "absorbed_light_that_frees_the_carrier_eV": {"HSE06": 0.46, "DD-r²SCAN": 0.45, "HISS": 0.49, "r²SCAN": 0.28}, "direct_multiphonon_cross_section_at_300_K_cm²": {"HSE06": 6.3e-14, "DD-r²SCAN": 8.5e-14, "HISS": 6.3e-14, "r²SCAN": 1.4e-14}, "its_range_among_the_hybrids_in_decades": 0.1, "in_HSE06": {"coupling_eV_per_u½Å": 0.029, "coupling_taken_at": "N_Si–Sn_Si(-1)", "Sommerfeld_factor_at_300_K": 1.0, "coefficient_at_300_K_cm³_per_s": 1.3e-06, "cross_section_cm²": {"150 K": 1.2e-13, "450 K": 4.3e-14}, "its_activation_energy_near_300_K_eV": -0.02}}, "hole_capture": {"reaction": "N_Si–Sn_Si(-1) + h⁺ → N_Si–Sn_Si(0)", "centre": "attractive", "energy_released_eV": {"HSE06": 0.97, "DD-r²SCAN": 0.95, "HISS": 1.22, "r²SCAN": 0.72}, "barrier_rests_on_an_extended_curve_in": "HSE06, DD-r²SCAN, HISS and r²SCAN", "barrier_on_the_curves_eV": {"HSE06": 0.4, "DD-r²SCAN": 0.42, "HISS": 0.67, "r²SCAN": 0.24}, "Marcus's_barrier_eV": {"HSE06": 0.59, "DD-r²SCAN": 0.67, "HISS": 1.0, "r²SCAN": 0.43}, "emitted_light_eV": {"HSE06": 0.68, "DD-r²SCAN": 0.7, "HISS": 0.94, "r²SCAN": 0.49}, "its_width_at_0_K_eV": {"HSE06": 0.19, "DD-r²SCAN": 0.18, "HISS": 0.18, "r²SCAN": 0.17}, "absorbed_light_that_frees_the_carrier_eV": {"DD-r²SCAN": 1.11, "HISS": 1.42}, "doubts_on_the_cross_section": "In HSE06 the capture releases over three times its relaxation energy, where one vibration gives far too little, and other routes usually take over. An attractive centre often captures much faster through its hydrogen-like states.", "direct_multiphonon_cross_section_at_300_K_cm²": {"HSE06": 3.8e-19, "DD-r²SCAN": 1.7e-19, "HISS": 1.1e-22, "r²SCAN": 3.8e-17}, "its_range_among_the_hybrids_in_decades": 3.5, "in_HSE06": {"coupling_eV_per_u½Å": 0.0097, "coupling_taken_at": "N_Si–Sn_Si(0)", "Sommerfeld_factor_at_300_K": 6.9, "coefficient_at_300_K_cm³_per_s": 5.9e-12, "cross_section_cm²": {"150 K": 1.6e-21, "450 K": 7e-18}, "its_activation_energy_near_300_K_eV": 0.2}}, "agreement_between_methods": {"the_level_lies": {"in the gap's upper half": "HSE06, DD-r²SCAN, HISS and r²SCAN"}, "the_lower_barrier_on_the_curves_is": {"the electron's": "HSE06, DD-r²SCAN, HISS and r²SCAN"}, "the_electron's_capture_is": {"not inverted": "HSE06 and r²SCAN", "inverted": "DD-r²SCAN and HISS"}, "the_hole's_capture_is": {"inverted": "HSE06, DD-r²SCAN, HISS and r²SCAN"}, "range_of_λ_among_the_hybrids_as_percent_of_its_mean": 15}, "atoms_in_HSE06": {"orbital_that_takes_the_carrier": "By Löwdin's projections at x = 0.5 and one k-point, which can make like atoms differ, it has 42% on Sn1 (mostly p) and 11% on N1 (mostly p), and 8% on the half of the atoms that is furthest from the defect.", "bonds_and_near_distances_that_change_most_Å_from_0_to_-1": ["Si2–N1 1.861 → 1.827", "Si3–N1 1.862 → 1.827", "Si1–N1 1.861 → 1.827", "Si7–Si4 2.341 → 2.324", "Si6–Si8 2.341 → 2.324", "Si9–Si5 2.341 → 2.325"], "columns": "atom | place at x = 0, in Å from the defect's middle | move to x = 1, in Å | moments at x = 0 and 1, in μB", "nearest_atoms": ["N1 | -0.82 0.82 0.82 | -0.18 0.18 0.18 | 0.11 0.00", "Sn1 | 0.82 -0.82 -0.82 | -0.10 0.10 0.10 | 0.35 0.00", "Si1 | -1.72 -0.54 1.72 | -0.02 0.04 0.02 | 0.03 0.00", "Si2 | -1.72 1.72 -0.54 | -0.02 0.02 0.04 | 0.03 0.00", "Si3 | 0.54 1.72 1.72 | -0.04 0.02 0.02 | 0.03 0.00", "Si4 | 2.32 0.58 -2.32 | -0.01 -0.08 0.01 | 0.05 0.00", "Si5 | -0.58 -2.32 -2.32 | 0.08 0.01 0.01 | 0.05 0.00", "Si6 | 2.32 -2.32 0.58 | -0.01 0.01 -0.08 | 0.05 0.00", "Si7 | 3.61 -0.87 -3.61 | 0.01 -0.01 -0.01 | 0.03 0.00", "Si8 | 3.61 -3.61 -0.87 | 0.01 -0.01 -0.01 | 0.03 0.00", "Si9 | 0.87 -3.61 -3.61 | 0.01 -0.01 -0.01 | 0.03 0.00"]}, "curves_in_HSE06": {"columns": "x | Q in u½Å | the cell's energy in eV above its own minimum, of N_Si–Sn_Si(0) | of N_Si–Sn_Si(-1). Brackets mark a point that the curve leaves out, as one charge's electrons are changing their state there or before it, and a dash one that wasn't obtained.", "points": ["-3.05 | -7.71 | 2.592 | –", "-2.37 | -6.00 | 1.463 | (1.738)", "-1.61 | -4.08 | 0.614 | (0.917)", "-0.71 | -1.79 | 0.121 | 0.409", "0.00 | 0.00 | 0.000 | 0.176", "0.25 | 0.63 | 0.017 | 0.107", "0.50 | 1.26 | 0.070 | 0.051", "0.75 | 1.90 | 0.159 | 0.014", "1.00 | 2.53 | 0.285 | 0.000", "1.81 | 4.58 | 0.931 | 0.173", "2.49 | 6.29 | (1.586) | 0.630", "3.15 | 7.96 | – | 1.427", "3.81 | 9.64 | – | 2.618"]}, "host_crystal": {"primitive_cell_Å": ["0.0000 2.7221 -2.7221", "-2.7221 -2.7221 0.0000", "0.0000 2.7221 2.7221"], "supercell_matrix": [[-3, -6, -3], [-3, 0, 3], [-3, 0, -3]], "nearest_image_Å": 16.3, "means_over_directions_in_HSE06": {"optical_permittivity": 11.22, "static_permittivity": 11.2}, "masses_of_one_band_and_valley_in_HSE06": {"electron": {"density_of_states": 0.32, "harmonic_mean": 0.26}, "hole": {"density_of_states": 0.57, "harmonic_mean": 0.22}}}, "run_times": ["HSE06 relaxation and search for lower electronic states in our DFT code, 3 runs (216 atoms): 46 to 56 s each on one H100.", "HSE06 in our DFT code: both charges' relaxations, the points of both curves, and the searches for lower electronic states (216 atoms): 537 s on one H100.", "HSE06 relaxation of the perfect supercell, and band edges in the primitive cell, in our DFT code (216 atoms): 28 s on one H200.", "HSE06 electron–phonon couplings with the band edges in our DFT code (216 atoms): 576 s on one H100.", "DD-r²SCAN in our DFT code: both charges' relaxations, the points of both curves, and the searches for lower electronic states (216 atoms): 709 s on one H100.", "DD-r²SCAN relaxation of the perfect supercell, and band edges in the primitive cell, in our DFT code (216 atoms): 21 s on one H200.", "HISS in our DFT code: both charges' relaxations, the points of both curves, and the searches for lower electronic states (216 atoms): 575 s on one H100.", "HISS relaxation of the perfect supercell, and band edges in the primitive cell, in our DFT code (216 atoms): 29 s on one H200.", "r²SCAN in our DFT code: both charges' relaxations, the points of both curves, and the searches for lower electronic states (216 atoms): 3,879 s on 32 vCPUs (AMD EPYC 9755).", "r²SCAN relaxation of the perfect supercell, and band edges in the primitive cell, in our DFT code (216 atoms): 48 s on 32 vCPUs (AMD EPYC)."]}